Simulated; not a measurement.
{"formula": "Ca4PrO(BO3)3", "space_group": "Cm", "property": "relaxed structure and ground state", "method": {"name": "LDA", "program": "our DFT code", "in_general": "The crystal is relaxed with density functional theory in our DFT code, a plane-wave PAW code, using LDA, the local density approximation, with spin. DFT starts from a learned potential's guess (PET-MAD or PET-OMat) where that lies near the starting structure, and from the starting structure too where the guess goes far. A few collinear magnetic orders are tried wherever a moment survives, and the relaxation keeps the starting symmetry unless such an order lowers it. All this is at 0 K, for perfectly ordered crystals, without zero-point energy, spin–orbit coupling, a Hubbard U or long-range dispersion forces.", "caveats": ["Holding 4f in the core can leave false steps in formation energy against La and Lu, which keep it in the valence. We haven't measured them in LDA. A frozen 4f shell overstates the lanthanides' contraction. In our r²SCAN tests against measured cells, insulators' volumes were typically 2% too large with Pr or Nd and 1 to 2% too small with Dy to Tm, against 0.5% too large with Y, La or Lu.", "Pr's filled 4f level can really lie above the anions' bands, and narrow the gap greatly. Pr₂O₃'s measured optical gap is 3.9 eV (quoted by Boust et al., arXiv:2110.00400), while in our test HSE06 gave 5.3 with that shell frozen.", "Its PAW files were made for PBE, and in tests two programs' LDA formation energies typically differed by 0.01 eV per atom, and by 0.02 in oxides.", "Our PAW files hold the 4f electrons of Pr in the core, as those of a trivalent ion, so its 4f moments and levels are left out unless a method treats that shell by name."]}, "notes": ["Pr is calculated as trivalent, with its 4f electrons held in the core, so their moment and levels are left out. Its PAW file is pslibrary's, regenerated by Quantum ESPRESSO 7.5's atomic code with an added f projector that was set by agreement with VASP."], "structure": {"cell": {"a": 8.02, "b": 15.725, "c": 3.554, "beta": 101.26}, "sites": [["Ca", "4b", 0, 0.1139, 0], ["Ca", "4b", 0.1287, 0.3181, 0.3378], ["Pr", "2a", 0.3541, 0, 0.6642], ["B", "2a", 0.7402, 0, 0.3751], ["B", "4b", 0.3133, 0.195, 0.7593], ["O", "2a", 0.1719, 0, 0.0823], ["O", "2a", 0.566, 0, 0.2728], ["O", "4b", 0.1587, 0.8316, 0.5567], ["O", "4b", 0.3262, 0.4241, 0.4259], ["O", "4b", 0.3236, 0.2704, 0.9534], ["O", "4b", 0.4567, 0.1463, 0.762]], "relaxed_in": "LDA", "starting_structure": "a measured one from the Crystallography Open Database", "before_relaxation": {"space_group": "Cm", "cell": {"a": 8.177, "b": 16.157, "c": 3.629, "beta": 101.4}, "sites": [["Ca", "4b", 0, 0.1137, 0], ["Ca", "4b", 0.1243, 0.3187, 0.3302], ["Pr", "2a", 0.3552, 0, 0.6677], ["B", "2a", 0.7386, 0, 0.3763], ["B", "4b", 0.3105, 0.1943, 0.755], ["O", "2a", 0.1802, 0, 0.0821], ["O", "2a", 0.5646, 0, 0.2779], ["O", "4b", 0.1572, 0.8301, 0.5591], ["O", "4b", 0.3236, 0.4261, 0.4243], ["O", "4b", 0.3249, 0.2696, 0.948], ["O", "4b", 0.4513, 0.1459, 0.7547]]}}, "values": {"volume_Å3_per_atom": 12.21, "density_g_per_cm3": 3.73, "formation_energy_eV_per_atom": -3.274, "band_gap_eV": 4.41, "least_direct_gap_eV": 4.41, "magnetic_order_without_4f_moments": "none"}, "measured": ["Measured at an unlisted temperature: a = 8.177 Å, b = 16.157 Å, c = 3.629 Å and β = 101.40° (Yu et al., CrystEngComm, 2013; COD 7209847). The relaxed volume is 6.5% smaller. In the measured cell, the relaxed fractional coordinates put every atom within 0.08 Å of its measured place."], "notes_on_the_results": {"notes": ["Relaxed Ca₄PrO(BO₃)₃: space group Cm, 18 atoms in the primitive cell, 12.21 Å³ per atom, 3.73 g/cm³", "Neighbours: Ca1 has 6 O at 2.24 to 2.37 Å [CaO₆ octahedron, angles 79 to 100°]. Ca2 has 8 O (6 at 2.28 to 2.54 and 2 at 2.90 to 2.91 Å). Pr has 6 O at 2.28 to 2.48 Å [PrO₆ octahedron, angles 74 to 105°; 2 more O at 3.06 Å]. B1 and B2 have 3 O at 1.37 to 1.38 Å. O1 has 2 Ca at 2.24 Å and 2 Pr at 2.28 and 2.29 Å. O2 has 1 B at 1.37 Å and 2 Pr at 2.40 and 2.48 Å. O3 and O4 have 1 B at 1.37 Å and 3 Ca at 2.28 to 2.48 Å. O5 has 1 B at 1.37 Å and 4 Ca (3 at 2.29 to 2.54 and 1 at 2.91 Å). O6 has 1 B at 1.38 Å, 2 Ca at 2.30 Å and 1 Pr at 2.45 Å. The shortest Ca–B distance is 2.71 Å, Ca–Ca 3.51 Å, Pr–Pr 3.55 Å and Ca–Pr 3.74 Å.", "Formation energy: −3.274 eV per atom, from fcc Ca (space group Fm-3m), double hcp Pr (space group P6_3/mmc), α-rhombohedral B (space group R-3m) and O₂ molecules.", "Holding 4f in the core can leave false steps in formation energy against La and Lu, which keep it in the valence. We haven't measured them in LDA. A frozen 4f shell overstates the lanthanides' contraction. In our r²SCAN tests against measured cells, insulators' volumes were typically 2% too large with Pr or Nd and 1 to 2% too small with Dy to Tm, against 0.5% too large with Y, La or Lu. Pr's filled 4f level can really lie above the anions' bands, and narrow the gap greatly. Pr₂O₃'s measured optical gap is 3.9 eV (quoted by Boust et al., arXiv:2110.00400), while in our test HSE06 gave 5.3 with that shell frozen.", "Magnetism: no moments survive from a start with parallel spins. Pr's 4f moment is left out, since its 4f electrons are held in the core.", "Band gap (LDA): 4.41 eV, direct, at Γ. The conduction bands are as low at a point near k = (0.4, 0, 0), to within 0.01 eV. Here k is in the reciprocal axes of the conventional cell."]}, "run_times": {"this_calculation": ["The learned potential PET-OMat, first guess at the structure, which DFT may not use (18 atoms): 13 s on 4 vCPUs (AMD EPYC).", "Our DFT code, LDA single point, 2 runs (18 atoms): 21 s (192 k-points) and 45 s (48 k-points, spin-polarised) on 4 vCPUs.", "Our DFT code, LDA relaxation (18 atoms, 48 k-points, 8 steps): 77 s on 4 vCPUs (Intel Xeon).", "Our DFT code, LDA single point with band energies (18 atoms, 48 k-points, bands at 96 k-points): 12 s on 16 vCPUs (AMD EPYC).", "Our DFT code, LDA single point with band energies (18 atoms, 48 k-points, bands at 16 k-points): 11 s on 4 vCPUs (AMD EPYC).", "Together these used 14 vCPU-minutes."]}}